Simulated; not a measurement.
{"formula": "GdRh5Si3", "space_group": "P6_3/m", "property": "relaxed structure and formation energy", "method": {"name": "r²SCAN", "program": "dft", "known_error": "On alloys and other crystals with few anions or none in our tests, it missed measured formation enthalpies by 0.05 eV per atom and volumes by 1.5% on average. Its competing phases and elements may have used any of our builds. Put on one zero, their energies agreed within 0.13 meV per atom in nine of ten, but about one magnetic run in fifty ended in another state."}, "notes": ["A learned potential took the relaxation's first steps, and DFT finished it. No distortion of lower symmetry was looked for, except any that an order of spins or orbitals brings, so the crystal may be unstable against one.", "The hull is built from a list of measured and predicted phases of these elements, in the same method. Most of those were relaxed by a learned potential and then loosely by DFT, which in a few left the potential's cell as it was.", "In our tests the cohesive energies of 22 transition metals missed by 0.4 eV per atom on average, and a compound carries its elements' errors in proportion.", "The states at the Fermi level are averaged over about 0.1 eV.", "A label such as Rh1 counts that element's sites, in the structure's order.", "The formation energy is relative to ferromagnetic hcp Gd, fcc Rh and diamond Si.", "Our list of phases has no other structure of this formula, so none was compared.", "r²SCAN can choose the wrong magnetic order in a metal."], "caution": "Some of these results are doubtful; see the notes after them.", "structure": {"cell": {"a": 15.525, "c": 3.869}, "sites": [["Gd", "6h", 0.1004, 0.3941, 0.25], ["Rh", "6h", 0.0289, 0.1417, 0.25], ["Rh", "6h", 0.0444, 0.7737, 0.25], ["Rh", "6h", 0.2234, 0.6523, 0.25], ["Rh", "6h", 0.4144, 0.1525, 0.25], ["Rh", "6h", 0.5369, 0.4618, 0.25], ["Si", "6h", 0.0624, 0.6296, 0.25], ["Si", "6h", 0.2493, 0.1296, 0.25], ["Si", "6h", 0.5594, 0.3188, 0.25]], "relaxed_in": "r²SCAN", "before_relaxation": {"source": "a calculated one from the Open Quantum Materials Database", "space_group": "P6_3/m", "cell": {"a": 15.655, "c": 3.888}, "sites": [["Gd", "6h", 0.1003, 0.3939, 0.25], ["Rh", "6h", 0.029, 0.1409, 0.25], ["Rh", "6h", 0.0437, 0.7732, 0.25], ["Rh", "6h", 0.2235, 0.6524, 0.25], ["Rh", "6h", 0.4141, 0.1525, 0.25], ["Rh", "6h", 0.5367, 0.4616, 0.25], ["Si", "6h", 0.0619, 0.6294, 0.25], ["Si", "6h", 0.2497, 0.1299, 0.25], ["Si", "6h", 0.5585, 0.3185, 0.25]]}}, "values": {"formation_energy_eV_per_atom": -1.014, "energy_above_hull_meV_per_atom": 0, "cohesive_energy_eV_per_atom": 6.04, "band_gap_eV": 0.0, "states_at_fermi_level_per_eV_per_atom": 0.37, "unenhanced_sommerfeld_coefficient_mJ_per_K2_per_mol_of_atoms": 0.88, "density_g_per_cm3": 9.33, "volume_Å3_per_atom": 14.96, "magnetic_order": "antiferromagnetic", "kind_of_order_is_decided_in_this_method": false, "net_moment_μB_per_formula_unit": 0.0, "dimensions_of_bonding": 3, "is_polar": false, "nearest_neighbours_Å": {"Rh–Si": 2.31, "Gd–Rh": 3.06}, "neighbours": {"Gd": "12 Rh at 3.06 to 3.50 Å and 6 Si (2 at 3.06, 2 at 3.08 and 2 at 3.09 Å)", "Rh1": "3 Si (1 at 2.31 and 2 at 2.48 Å), 7 Rh (1 at 2.70, 4 at 2.79 and 2 at 2.87 Å) and 1 Gd at 3.50 Å [2 more Rh at 3.49 Å]", "Rh2 and Rh5": "4 Si at 2.39 to 2.48 Å, 5 Rh at 2.70 to 2.87 Å and 3 Gd at 3.11 to 3.39 Å", "Rh3": "5 Si (1 at 2.34, 2 at 2.50 and 2 at 2.51 Å), 6 Rh (2 at 2.78, 2 at 2.85 and 2 at 2.86 Å) and 2 Gd at 3.43 and 3.47 Å", "Rh4": "4 Si (1 at 2.40, 1 at 2.43 and 2 at 2.49 Å), 5 Rh (1 at 2.73, 2 at 2.79 and 2 at 2.86 Å) and 3 Gd (2 at 3.06 and 1 at 3.40 Å)", "Si1 and Si2": "7 Rh at 2.31 to 2.49 Å and 2 Gd at 3.06 to 3.09 Å", "Si3": "6 Rh at 2.41 to 2.51 Å, 2 Si at 2.71 Å and 2 Gd at 3.08 Å"}, "shortest_distances_of_other_pairs_Å": {"Gd–Gd": 3.87}, "lowest_mixture_of_other_formulas": [{"formula": "GdRh6Si4", "space_group": "P-6m2", "share_of_atoms": 0.917, "formation_energy_eV_per_atom": -1.036, "structure_is_by_analogy": true}, {"formula": "GdRh2", "space_group": "Fd-3m", "share_of_atoms": 0.083, "formation_energy_eV_per_atom": -0.736, "structure_is_from": "the Materials Project"}], "energy_above_that_mixture_meV_per_atom": -3}, "notes_on_the_results": {"notes": ["The magnetic order is undecided, since the lowest states are too close to rank with confidence."]}, "run_times": {"relaxation_and_ground_state": ["The learned potential PET-OMat, first guess at the structure, which DFT may not use (54 atoms): 10 s on 4 vCPUs (Intel Xeon).", "r²SCAN single point, 20 runs (spin-polarised): from 38 s (54 atoms, 24 k-points) to 20 min (108 atoms, 112 k-points) on 16 vCPUs (Intel Xeon), summing to 1.8 h.", "r²SCAN relaxation (54 atoms, 90 k-points, spin-polarised, 6 steps): 4.0 min on 16 vCPUs (Intel Xeon).", "r²SCAN single point with band energies (108 atoms, 112 k-points, bands at 68 k-points, spin-polarised): 24 min on 16 vCPUs (Intel Xeon).", "Together these used 37 vCPU-hours."]}}